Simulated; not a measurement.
{"formula": "Ce3AlTiS7", "space_group": "P6_3", "property": "magnetic ordering temperature, exchange couplings and magnons", "method": {"name": "r²SCAN linear response, with a classical Monte Carlo", "program": "The DFT code and UppASD 6.0.2", "known_error": "On insulators it came within a fifth of the measured ordering temperature for 10 of 16 in our first test, but within a quarter for only 3 of 11 in a second, where it gave 0.5 to 5 times the measured one."}, "notes": ["These values belong to the calculated collinear order, which may well not be the real one, and another order would have others.", "The spins are turned slightly, with all the electrons free to relax, and the energy is mapped on E = −Σ J e·e over pairs of unit vectors, so a positive J favours parallel spins.", "The response is on a k-mesh of 64 points, with 252 empty bands and a smearing of 0.05 eV.", "The Curie–Weiss temperature is much rougher than an ordering temperature, and can have the wrong sign where couplings compete.", "The remaining notes are on the crystal's structure and ground state.", "r²SCAN leaves the 4f electron of trivalent Ce at the Fermi level, which can make an insulator a metal. A partly filled 4f shell has several states in r²SCAN, and a calculation can end in one that is up to 0.1 eV per atom above the lowest.", "Beside the open 4f shell of trivalent Ce, Eu or Yb, the gap in r²SCAN usually opens at the 4f levels, and was 4 to 8 times too narrow in our tests on five oxides.", "r²SCAN can choose the wrong magnetic order, or give one to a crystal that really has none."], "caution": "Some of these results are doubtful; see the notes after them.", "structure": {"cell": {"a": 10.012, "c": 6.268}, "sites": [["Ce", "6c", 0.1491, 0.3776, 0], ["Al", "2b", "1/3", "2/3", 0.4245], ["Ti", "2a", 0, 0, 0.3288], ["S", "2b", "1/3", "2/3", 0.7813], ["S", "6c", 0.0933, 0.2289, 0.5812], ["S", "6c", 0.0976, 0.5755, 0.2805]], "relaxed_in": "r²SCAN", "starting_structure": "a calculated one from the Materials Project"}, "values": {"curie_temperature_K": null}, "ground_state": {"method": "r²SCAN", "program": "dft", "energy_above_hull_meV_per_atom": 0, "magnetic_order": "ferromagnetic", "kind_of_order_is_decided_in_this_method": false}, "notes_on_the_results": {"notes": ["Because of the f moments of Ce, none of the figures below is given as a value.", "In this calculation it is an insulator, with a gap of 0.18 eV. That is judged on a k-mesh, between whose points so narrow a gap may close. Its spins are Ce 1.09 and Ti 1.73 μB, with what they induce around them. Spin–orbit coupling is left out, and the functional describes the f moments of Ce badly, so what follows may be far from the truth.", "The chief couplings in meV, each with the first atom's number of such neighbours: Ti–Ti +52.2 (2 at 3.13 Å), −3.3 (2 at 6.27 Å); Ce–Ti +11.4 (1 at 3.47 Å), +8.0 (0.333 at 3.89 Å), +5.7 (0.667 at 3.89 Å), +2.3 (0.333 at 5.35 Å), +1.5 (0.667 at 5.35 Å); Ce–Ce +0.17 to +0.41 (2 at 4.40 Å), +0.2 to +0.5 (4 at 4.55 Å). They are chosen by strength, number and nearness, and the strongest left out is Ti–Ti −4.9 (2 at 9.40 Å).", "All of one atom's couplings add up to: Ce +21.3, Ti +149 meV. The model fades them out between 7 and 14 Å, and each sum is of the faded ones, though the chief couplings are given whole.", "In the model this order is stable against every small turn, so no spiral, canting or other order lies lower.", "In a classical Monte Carlo (UppASD) it orders at 68 K, against 394 K in mean field. The Curie–Weiss temperature is +294 K for these classical spins.", "Magnons, by UppASD's linear spin-wave theory without anisotropy: their band is 294 meV wide, and the stiffness D of ħω = Dq² is 66 meV Å², the geometric mean of three principal values that run from 41 to 100. That is an exchange stiffness A of 0.48 pJ/m.", "With the same couplings, quantum spins that all had one S would have mean-field and Curie–Weiss temperatures (S + 1)/S times as large as these classical ones. But the model's moments differ in size, and if the real spins do too, no such factor holds.", "The remaining notes are on the crystal's structure and ground state.", "The magnetic order is undecided, since an order that lay near or below parallel spins in rougher runs has no final run on this structure.", "A distortion to a lower symmetry strains the crystal by up to 0.3% and shifts atoms by up to 0.04 Å, which is averaged out in the structure that is given."]}, "run_times": {"this_property": ["r²SCAN single point (24 atoms, 36 k-points, spin-polarised, light settings): 60 s on 16 vCPUs (AMD EPYC).", "r²SCAN single point with exchange couplings, with its SCF unconverged (24 atoms, 64 k-points, spin-polarised): 6.2 min on 32 vCPUs (Intel Xeon).", "r²SCAN single point with exchange couplings (24 atoms, 64 k-points, spin-polarised): 75 min on 32 vCPUs (Intel Xeon).", "UppASD, classical Heisenberg Monte Carlo temperature scan with the model's ground state and spin waves (8 spins and 690 couplings per cell, supercells of some thousands of spins): 25 s on 16 vCPUs (AMD EPYC).", "Together these used 44 vCPU-hours."]}}